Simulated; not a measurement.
{"formula": "TiTa5", "space_group": "Cmmm", "property": "magnetic ground state among collinear orders", "method": {"name": "r²SCAN", "program": "dft", "known_error": "On metals with no moment on V to Ni or in an f shell in our tests, it told rightly whether a magnet has a net moment or is an antiferromagnet in 4 of 7, gave moments to 7 of 18 that have no magnetic order, and made weak magnets' moments several times too large. Its competing phases and elements may have used any of our builds. Put on one zero, their energies agreed within 0.13 meV per atom in nine of ten, but about one magnetic run in fifty ended in another state."}, "notes": ["The moments are spins alone, and a site's is that within a sphere whose radius is about 0.4 of its atom's shortest bond.", "A label such as Ta2 counts that element's sites, in the structure's order.", "The values with spin–orbit coupling rest on a further run, with no atom moved and the spins started along c. All the others leave it out."], "caution": "Some of these results are doubtful; see the notes after them.", "structure": {"cell": {"a": 4.635, "b": 13.982, "c": 3.316}, "sites": [["Ti", "2a", 0, 0, 0], ["Ta", "2c", 0.5, 0, 0.5], ["Ta", "4i", 0, 0.3354, 0], ["Ta", "4j", 0, 0.1682, 0.5]], "relaxed_in": "r²SCAN", "starting_structure": "a calculated one from the Alexandria database"}, "values": {"magnetic_order": "antiferromagnetic", "kind_of_order_is_decided_in_this_method": true, "net_moment_μB_per_formula_unit": 0.0, "site_moments_μB": {"Ti": [0.59, -0.59], "Ta2": [0.11, -0.11]}, "with_spin_orbit": {"sizes_of_spin_moments_μB": {"Ti": 0.51}}, "without_it_on_the_same_k_points": {"sizes_of_spin_moments_μB": {"Ti": 0.58}}, "list_of_orders": [{"order": "the ground state's order (spins opposed in all of the Ti–Ti pairs at 3.33 Å, none at 4.63 Å and none at 7.33 Å)", "energy_meV_per_magnetic_atom": -9.9}, {"order": "spins opposed in all of the Ti–Ti pairs at 3.33 Å, none at 4.63 Å and half at 7.33 Å", "energy_meV_per_magnetic_atom": -3.0}, {"order": "no moments", "energy_meV_per_magnetic_atom": 0}]}, "ground_state": {"method": "r²SCAN", "program": "dft", "energy_above_hull_meV_per_atom": 44}, "notes_on_the_results": {"notes": ["By their coarse meshes of k-points, the list's energies can be several meV off.", "Spins are opposed in all of the Ti–Ti pairs at 3.32 Å and in none at 4.63 Å. The spins form alternating (001) layers, 3.3 Å apart. Only some starts reach its moments, and DFT often gives such a metal moments that the real one lacks, so this one's may not be real.", "This is the lowest state found from ten collinear starts. The list's distances and energies, per Ti, are from rougher runs with fewer k-points, on the structure relaxed from parallel spins. With the two compared states relaxed and with the full k-points, this state lies 7.4 meV per Ti below the state without moments."]}}